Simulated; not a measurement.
{"formula": "Li2SnI6", "space_group": "P-31m", "property": "band gap", "method": {"name": "HSE06, without phonons or spin–orbit coupling, but for the values that name the coupling", "program": "dft", "known_error": "In our tests on 31 oxides and halides of Zn, Cd, Ga, In, Ge, Sn or Sb, HSE06's gap was nearly always narrower than the measured one, by 0.55 eV on average."}, "notes": ["HSE06's band edges were sought on its k-mesh, at points where the ground state's bands lie at or near their edges, and where its own levels pointed to a narrower gap. So a place that symmetry doesn't fix is usually taken from those bands, and is only rough.", "The change that spin–orbit coupling makes to the gap is from HSE06 made self-consistent with it.", "Coordinates of k are in the reciprocal axes of the conventional cell."], "values": {"band_gap_eV": 1.4, "gap_type": "indirect", "valence_top_at": "near k = (0.12, 0.12, 0.11)", "conduction_bottom_at": "near k = (0.67, −0.33, 0.31)", "least_direct_gap_eV": 1.53, "least_direct_gap_at": "Γ", "band_gap_with_spin_orbit_eV": 1.17, "least_direct_gap_with_spin_orbit_eV": 1.22}, "structure": {"cell": {"a": 7.207, "c": 6.916}, "sites": [["Li", "2c", "1/3", "2/3", 0], ["Sn", "1a", 0, 0, 0], ["I", "6k", 0.3259, 0, 0.2422]], "relaxed_in": "r²SCAN+rVV10", "starting_structure": "a calculated one, made by putting other elements into a structure from the Materials Project or the Crystallography Open Database and relaxing it with the learned potential PET-OMat"}, "ground_state": {"method": "r²SCAN+rVV10", "program": "dft", "energy_above_hull_meV_per_atom": 7, "band_gap_eV": 0.9, "band_gap_with_spin_orbit_eV": 0.7, "magnetic_order": "none"}, "run_times": {"this_property": ["HSE06 single point with band energies, 2 runs (9 atoms): 36 s (4×4×4 k-mesh, bands at 4 k-points) and 43 s (3×3×3 k-mesh, bands at 2 k-points) on 16 vCPUs.", "HSE06+SOC single point with band energies (9 atoms, 3×3×3 k-mesh, bands at 2 k-points): 2.8 min on 32 vCPUs (Intel Xeon).", "Together these used 1.8 vCPU-hours."]}}